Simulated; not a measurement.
{"material": "amorphous SiO₂/largely crystalline HfO₂ with an oxide layer of 75% Ge and 25% Pr", "family": "dipole layers between amorphous silica and largely crystalline hafnia", "design": {"dopant": "Ge", "codopant": "Pr", "share": 25}, "added_cations_1e14_per_cm2": {"Ge": 5.44, "Pr": 1.81}, "method": "Learned potentials made this structure. NEP89 quenched the two films, and PET-MAD relaxed them, and then, with every mass set to 25 u, melted the middle of the stack at 5000 K, held it at 3200 K for 4.5 ps, cooled it to 1400 K in 9 ps and then to 100 K, and relaxed it. r²SCAN in our DFT code at 500 eV (PAW, Γ point, dipole correction) then relaxed it for up to 12 steps, towards 0.12 eV/Å. Atoms tagged 0 stayed where the potentials put them, and those tagged 2 moved as one body. The undoped stacks' and crystalline oxides' values were calculated beforehand in our DFT code, with the same PAW files. A threshold shift is the vacuum step of a blank, which is the same stack with a layer of HfO₂, less this stack's. The learned potential is poor for open 4f shells, so it melted La in place of Pr, and only the DFT relaxation tells the two apart. There Pr is trivalent, with its 4f electrons held in the core, so their levels are left out of the gap.", "check_against_measurements": "This method missed its check: for six elements, differences between mean shifts were 0.32 V off, where 0.25 was allowed and predicting no change gives 0.44. That supports a large change's direction, and not its size. The other quantities are unchecked. No measured shift was compared for Ge. No measured shift was compared for Pr.", "limits": "There is no silicon channel, gate metal or fixed charge, and the layer was put at the interface by hand. The potentials have no explicit long-range electrostatics. PET-MAD's energies favour large dipoles more than r²SCAN's do, so it probably exaggerates differences between layers. The slab's free faces can set its gap. The melt's height is fixed by an assumed volume for each oxide, which the added thickness mostly repeats.", "note": "This is one small glass. Its step scatters from glass to glass by 0.6 to 1.2 V, depending on the layer, so only the mean of many is a prediction. A state's shares are as our DFT code divides it among the atoms, and another division would give other shares.", "caution": "Some of these results are doubtful; see the notes after them.", "zero_of_the_shifts": "The blank only adds HfO₂ to HfO₂, which should shift nothing, yet its vacuum step lies 0.26 ± 0.05 V from that of the stack with no layer, for an unknown cause. So the zero of these shifts is unsure by about that much, and those from the blank were mostly more negative than the measured ones. This layer's mean shift is negative from the blank and positive from the stack with no layer, so the calculation doesn't show which way it moves a threshold.", "threshold_shift_of_all_cells_V": {"mean": -0.194, "standard_error": 0.071, "cells": 126, "mean_from_the_stack_with_no_layer": 0.079}, "r2SCAN": {"vacuum_step_hafnia_less_silica_eV": -1.221, "slab_gap_eV": 4.035, "highest_filled_state_shares": {"Si": 0.0, "O": 0.94, "Hf": 0.05, "Pr": 0.0, "Ge": 0.01}, "lowest_empty_state_shares": {"Si": 0.03, "O": 0.58, "Hf": 0.18, "Pr": 0.04, "Ge": 0.17}, "threshold_shift_V": -0.692, "largest_force_left_eV_per_angstrom": 0.078, "dopants": {"Ge": {"effective_coordination_number": 4.09, "oxygen_bond_angstrom": 1.769, "share_of_its_oxygens_on_Si": 0.42, "share_of_its_oxygens_on_Hf": 0.46}, "Pr": {"effective_coordination_number": 5.85, "oxygen_bond_angstrom": 2.458, "share_of_its_oxygens_on_Si": 0.15, "share_of_its_oxygens_on_Hf": 0.69}}, "Si_O_Si_bridges": 41, "oxygens_on_one_Si": 14, "O_O_bonds": 0}, "structure_from_the_learned_potentials": {"cell_angstrom": [10.5, 10.5, 29.0], "elements": "Si Si O O O O Si Si O Si Si Si O O Si O O O O O Si Si Si O Si Si O O Si Si O Si O O O O O Si Si O O O O O O O O O O O Si O Si O O O Si O O O Si O O O O O O O O Si Si O O O O O O O O Hf Hf O Hf Hf O O Hf O O Hf Hf O O O Hf O O O O O O O Hf O O Hf Hf Hf Hf O O Hf Hf O O O Hf Hf O O O O O O Hf O O Hf Hf O O O O Hf O O Hf O O O Hf O Hf O O O Pr O O O Ge O Ge O O Ge O Pr O O O O O Ge Ge O Ge", "tags": "01010001011101111101010101100000111011110001101110110101101000011001101012222211222222211221121212121111111222211221222111212212121221111122111111111111111111111111111", "positions_angstrom": [[0.085, 1.847, 6.105], [0.964, 8.082, 9.117], [5.733, 1.923, 8.768], [8.156, 1.88, 13.701], [9.48, 2.924, 5.474], [9.494, 8.159, 6.045], [8.336, 3.964, 6.101], [1.64, 9.337, 11.932], [6.788, 7.422, 5.815], [3.26, 3.493, 11.134], [8.107, 2.395, 12.185], [6.879, 1.196, 9.68], [6.843, 3.628, 5.526], [2.797, 8.489, 12.741], [6.06, 8.787, 10.274], [3.975, 2.276, 11.939], [6.064, 5.99, 12.202], [0.293, 9.415, 12.819], [8.656, 5.58, 5.996], [8.372, 4.185, 18.175], [0.212, 9.227, 6.396], [0.132, 3.613, 11.009], [4.4, 2.756, 8.373], [2.348, 4.576, 14.42], [8.275, 7.118, 6.477], [8.511, 7.088, 9.621], [1.398, 8.76, 10.487], [4.267, 8.167, 5.034], [3.259, 9.254, 5.784], [3.869, 7.798, 8.152], [1.657, 8.867, 5.673], [5.261, 3.991, 5.787], [5.096, 4.208, 13.998], [8.045, 5.691, 10.313], [9.198, 8.217, 15.248], [4.216, 2.88, 5.162], [5.434, 9.058, 11.745], [4.743, 5.409, 12.96], [7.54, 5.458, 11.847], [3.609, 3.418, 9.586], [1.594, 2.156, 5.556], [10.28, 0.24, 5.909], [2.362, 7.375, 8.58], [4.923, 7.998, 9.4], [4.047, 6.638, 13.694], [8.092, 7.309, 8.097], [8.37, 1.549, 9.128], [6.415, 10.169, 9.526], [7.497, 3.876, 12.061], [3.715, 9.208, 7.354], [10.161, 5.632, 12.918], [7.541, 8.112, 10.451], [5.203, 6.975, 5.713], [8.621, 6.132, 12.875], [8.313, 3.641, 7.681], [5.923, 7.508, 16.855], [5.711, 8.958, 16.101], [0.012, 2.103, 7.707], [10.142, 7.218, 9.557], [4.516, 6.73, 7.153], [3.172, 1.799, 5.833], [5.078, 5.465, 5.087], [3.427, 1.845, 7.444], [0.094, 5.167, 11.444], [10.163, 3.717, 9.5], [3.462, 0.288, 5.277], [4.916, 3.97, 7.4], [0.934, 2.821, 15.827], [7.086, 1.503, 11.273], [9.313, 2.744, 8.575], [3.084, 1.175, 12.687], [0.502, 9.185, 8.015], [0.535, 9.282, 19.844], [4.333, 4.319, 22.153], [1.856, 2.564, 23.911], [4.665, 6.069, 23.965], [9.915, 2.562, 23.966], [1.856, 6.066, 23.912], [3.594, 2.747, 16.349], [1.874, 4.481, 16.644], [3.222, 9.566, 22.438], [7.105, 9.567, 23.91], [5.81, 7.815, 23.54], [0.559, 4.311, 23.541], [4.333, 0.817, 22.154], [1.805, 7.816, 21.953], [0.558, 7.812, 23.54], [0.68, 5.928, 16.016], [5.664, 10.065, 19.249], [0.561, 0.812, 23.541], [8.473, 9.565, 22.438], [8.874, 1.881, 16.422], [7.977, 4.419, 15.296], [9.585, 0.813, 22.153], [4.189, 2.751, 18.483], [7.055, 7.812, 21.953], [3.026, 2.702, 20.184], [1.856, 9.564, 23.911], [8.283, 9.55, 20.402], [7.107, 6.068, 23.913], [8.996, 8.359, 17.867], [3.044, 9.676, 20.224], [7.227, 4.444, 19.779], [7.026, 9.868, 16.221], [5.925, 2.505, 19.309], [2.278, 6.75, 14.667], [1.631, 4.282, 19.863], [3.222, 6.068, 22.438], [5.808, 0.815, 23.541], [4.664, 9.565, 23.965], [7.103, 2.564, 23.91], [2.019, 7.754, 19.891], [8.883, 10.109, 16.731], [9.916, 6.063, 23.963], [1.805, 4.315, 21.955], [3.98, 0.223, 13.641], [8.472, 2.562, 22.439], [8.472, 6.063, 22.438], [4.662, 2.568, 23.966], [0.553, 0.88, 17.934], [5.392, 4.422, 17.034], [0.466, 6.632, 19.403], [9.583, 4.311, 22.154], [8.296, 2.562, 20.263], [3.222, 2.567, 22.438], [7.055, 0.814, 21.954], [0.463, 2.442, 20.023], [5.807, 4.316, 23.542], [9.551, 2.512, 18.409], [7.052, 4.317, 21.955], [8.463, 0.693, 18.446], [1.805, 0.817, 21.953], [9.583, 7.814, 22.151], [9.344, 7.937, 19.729], [8.37, 6.125, 20.271], [2.831, 5.976, 20.391], [7.12, 0.737, 19.864], [10.385, 10.487, 15.358], [4.334, 7.817, 22.152], [9.915, 9.563, 23.965], [1.454, 0.671, 19.745], [0.546, 4.059, 18.128], [4.696, 6.235, 17.776], [3.572, 7.946, 18.513], [3.237, 6.092, 16.346], [5.637, 5.496, 19.346], [2.064, 0.618, 16.077], [3.069, 4.479, 18.367], [2.27, 0.3, 11.622], [9.667, 2.475, 11.661], [7.881, 2.698, 15.253], [4.396, 9.72, 16.77], [5.07, 3.503, 15.586], [5.399, 8.669, 14.537], [1.669, 3.197, 11.317], [4.126, 9.693, 18.608], [3.199, 0.824, 18.365], [8.922, 6.089, 16.47], [0.619, 6.778, 13.468], [1.708, 8.623, 15.232], [6.196, 2.192, 15.57], [10.223, 4.17, 13.709], [3.75, 4.867, 11.779], [4.448, 9.043, 13.157], [0.078, 8.928, 14.5], [1.97, 1.807, 13.716], [1.17, 3.318, 14.172]]}, "structure_after_r2SCAN": {"cell_angstrom": [10.5, 10.5, 29.0], "elements": "Si Si O O O O Si Si O Si Si Si O O Si O O O O O Si Si Si O Si Si O O Si Si O Si O O O O O Si Si O O O O O O O O O O O Si O Si O O O Si O O O Si O O O O O O O O Si Si O O O O O O O O Hf Hf O Hf Hf O O Hf O O Hf Hf O O O Hf O O O O O O O Hf O O Hf Hf Hf Hf O O Hf Hf O O O Hf Hf O O O O O O Hf O O Hf Hf O O O O Hf O O Hf O O O Hf O Hf O O O Pr O O O Ge O Ge O O Ge O Pr O O O O O Ge Ge O Ge", "tags": "01010001011101111101010101100000111011110001101110110101101000011001101012222211222222211221121212121111111222211221222111212212121221111122111111111111111111111111111", "positions_angstrom": [[0.085, 1.847, 6.105], [0.978, 8.118, 9.151], [5.733, 1.923, 8.768], [8.165, 2.001, 13.81], [9.48, 2.924, 5.474], [9.494, 8.159, 6.045], [8.336, 3.964, 6.101], [1.626, 9.395, 11.995], [6.788, 7.422, 5.815], [3.284, 3.533, 11.17], [8.12, 2.468, 12.27], [6.876, 1.243, 9.731], [6.843, 3.628, 5.526], [2.802, 8.562, 12.784], [6.03, 8.814, 10.327], [3.964, 2.317, 12.004], [6.098, 6.055, 12.295], [0.303, 9.449, 12.932], [8.656, 5.58, 5.996], [8.523, 4.411, 18.361], [0.212, 9.227, 6.396], [0.134, 3.64, 11.052], [4.4, 2.756, 8.373], [2.421, 4.688, 14.626], [8.275, 7.118, 6.477], [8.506, 7.13, 9.636], [1.394, 8.835, 10.524], [4.267, 8.167, 5.034], [3.259, 9.254, 5.784], [3.869, 7.798, 8.152], [1.657, 8.867, 5.673], [5.261, 3.991, 5.787], [5.133, 4.298, 14.113], [8.057, 5.753, 10.381], [9.281, 8.342, 15.372], [4.216, 2.88, 5.162], [5.444, 9.045, 11.829], [4.768, 5.47, 13.038], [7.578, 5.532, 11.928], [3.664, 3.43, 9.622], [1.594, 2.156, 5.556], [10.28, 0.24, 5.909], [2.362, 7.375, 8.58], [4.903, 8.037, 9.419], [4.057, 6.711, 13.753], [8.092, 7.309, 8.097], [8.363, 1.555, 9.137], [6.373, 10.225, 9.64], [7.528, 3.954, 12.151], [3.715, 9.208, 7.354], [10.213, 5.661, 12.997], [7.524, 8.157, 10.444], [5.203, 6.975, 5.713], [8.681, 6.191, 12.945], [8.313, 3.641, 7.681], [5.978, 7.684, 16.999], [5.743, 9.116, 16.223], [0.012, 2.103, 7.707], [10.141, 7.272, 9.592], [4.516, 6.73, 7.153], [3.172, 1.799, 5.833], [5.078, 5.465, 5.087], [3.427, 1.845, 7.444], [0.084, 5.188, 11.505], [10.14, 3.704, 9.542], [3.462, 0.288, 5.277], [4.916, 3.97, 7.4], [1.028, 2.96, 16.031], [7.106, 1.604, 11.316], [9.313, 2.744, 8.575], [3.068, 1.248, 12.79], [0.502, 9.185, 8.015], [0.671, 9.51, 20.046], [4.47, 4.547, 22.368], [1.993, 2.792, 24.125], [4.802, 6.297, 24.179], [10.052, 2.79, 24.18], [1.993, 6.294, 24.126], [3.691, 2.894, 16.539], [1.971, 4.653, 16.833], [3.359, 9.794, 22.652], [7.242, 9.795, 24.124], [5.947, 8.043, 23.754], [0.695, 4.539, 23.755], [4.469, 1.045, 22.368], [1.942, 8.044, 22.167], [0.694, 8.04, 23.754], [0.733, 6.056, 16.179], [5.806, 10.296, 19.426], [0.698, 1.04, 23.755], [8.61, 9.793, 22.652], [8.951, 2.046, 16.566], [8.077, 4.568, 15.42], [9.722, 1.041, 22.367], [4.33, 2.955, 18.664], [7.192, 8.04, 22.167], [3.156, 2.905, 20.378], [1.993, 9.792, 24.125], [8.427, 9.786, 20.609], [7.244, 6.295, 24.127], [9.071, 8.556, 18.05], [3.194, 9.896, 20.432], [7.386, 4.673, 19.975], [7.089, 10.001, 16.295], [6.057, 2.733, 19.497], [2.316, 6.871, 14.786], [1.775, 4.498, 20.07], [3.358, 6.296, 22.653], [5.944, 1.043, 23.755], [4.801, 9.793, 24.179], [7.24, 2.792, 24.124], [2.146, 7.973, 20.105], [8.911, 10.299, 16.887], [10.052, 6.291, 24.177], [1.942, 4.543, 22.169], [3.988, 0.279, 13.699], [8.609, 2.79, 22.653], [8.609, 6.291, 22.652], [4.799, 2.796, 24.18], [0.712, 1.118, 18.142], [5.458, 4.62, 17.154], [0.595, 6.865, 19.61], [9.72, 4.539, 22.368], [8.433, 2.774, 20.448], [3.359, 2.795, 22.652], [7.192, 1.042, 22.168], [0.577, 2.652, 20.245], [5.944, 4.544, 23.756], [9.685, 2.713, 18.596], [7.189, 4.544, 22.169], [8.565, 0.892, 18.608], [1.942, 1.045, 22.167], [9.72, 8.042, 22.365], [9.468, 8.169, 19.913], [8.511, 6.35, 20.484], [2.971, 6.196, 20.593], [7.258, 0.957, 20.068], [10.475, 10.629, 15.56], [4.47, 8.045, 22.366], [10.052, 9.79, 24.179], [1.598, 0.906, 19.952], [0.686, 4.247, 18.347], [4.76, 6.416, 17.943], [3.701, 8.158, 18.714], [3.287, 6.284, 16.508], [5.809, 5.699, 19.46], [2.179, 0.788, 16.273], [3.202, 4.687, 18.557], [2.2, 0.393, 11.746], [9.678, 2.516, 11.738], [7.967, 2.851, 15.368], [4.481, 9.92, 16.947], [5.141, 3.657, 15.731], [5.344, 8.777, 14.685], [1.689, 3.257, 11.309], [4.257, 9.908, 18.804], [3.332, 1.025, 18.55], [8.99, 6.282, 16.598], [0.706, 6.766, 13.561], [1.788, 8.774, 15.331], [6.288, 2.364, 15.747], [10.307, 4.203, 13.796], [3.791, 4.891, 11.854], [4.449, 9.094, 13.24], [0.151, 9.104, 14.657], [2.039, 1.92, 13.886], [1.246, 3.43, 14.369]]}, "notes_on_the_results": {"known_limit": "Where our DFT code holds a lanthanide's 4f shell in the core, it uses pslibrary's PAW files with an added f projector. That projector was set by agreement with VASP, so a repeat in VASP isn't wholly independent. "}, "run_times": ["melt and quench of 2 cells with the learned potential PET-MAD, 64 runs (167 atoms): 2,354 to 7,652 s each on 4 vCPUs (AMD EPYC, Intel Xeon).", "r²SCAN relaxation in our DFT code, 128 runs (167 atoms): 115 to 1,089 s each on 16 vCPUs (AMD EPYC, Intel Xeon).", "HSE06 single point in our DFT code, 4 runs (167 atoms): 449 to 905 s each on 16 vCPUs (AMD EPYC, Intel Xeon)."]}